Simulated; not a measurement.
{"formula": "Hf3N4", "space_group": "I-43d", "property": "the elastic constants, and the bulk, shear and Young's moduli", "method": {"name": "small strains, starting from the crystal as relaxed in r²SCAN", "program": "our DFT code", "run_in": "r²SCAN", "as_run": ["Our DFT code strained the relaxed crystal, in r²SCAN."], "in_general": "The cell is strained slightly along each independent direction, its atoms are relaxed, and the elastic constants are read from the stresses, in the ground state's own method and magnetic order. The moduli are Hill's means for a dense polycrystal at 0 K. They say how a perfect crystal gives at first, and nothing of when it yields or breaks. Our DFT code, VASP or ABINIT gives the forces and stresses, and our own scripts fit the constants to them. Outside our DFT code they also relax the atoms, and they correct VASP's stress for its cutoff."}, "notes": ["Our DFT code strained the relaxed crystal, in r²SCAN."], "values": {"bulk_modulus_in_GPa": 216, "shear_modulus_in_GPa": 117, "Young's_modulus_in_GPa": 297}, "structure": {"cell": {"a": 6.708}, "sites": [["Hf", "12a", 0.375, 0, 0.25], ["N", "16c", 0.0649, 0.0649, 0.0649]], "relaxed_in": "r²SCAN", "starting_structure": "a measured one from the Crystallography Open Database"}, "notes_on_the_results": {"notes": ["Elastic constants in GPa (atoms relaxed under strains of about 1%): C₁₁ = 402, C₁₂ = 124, C₄₄ = 104.", "A polycrystal, by Hill's mean: bulk modulus 216 GPa, shear modulus 117 GPa, Young's modulus 297 GPa, Poisson's ratio 0.27."]}, "run_times": {"this_calculation": ["Our DFT code, r²SCAN relaxation in a fixed cell for the elastic constants, 2 runs (14 atoms, 5×5×5 k-mesh, 5 steps): 24 to 47 s each on 16 vCPUs (Intel Xeon).", "Our DFT code, r²SCAN relaxation in a fixed cell for the elastic constants (14 atoms, 5×5×5 k-mesh, 2 steps): 13 s on 4 vCPUs (Intel Xeon).", "Together these used 20 vCPU-minutes."]}}